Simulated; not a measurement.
{"formula": "Ca2Cd3O5", "space_group": "C2/m", "property": "orbital make-up of the electronic states", "method": {"name": "r²SCAN, with Löwdin's projections of the states", "program": "our DFT code", "known_error": "In our tests on 61 crystals, our DFT code and VASP agreed within 0.05 eV on a centre and 1 point on a share nine times in ten, but another choice of orbitals often changes a share by 10 to 60% of itself, and typically moves a centre by 0.1 eV, or by 0.3 for an early metal's d and 0.7 for a metal's p."}, "notes": ["Our DFT code projects the states on free atoms' orbitals, made orthogonal by Löwdin's method, and our own script averages over energy, so counts and shares are approximate.", "A shell's centre is the mean energy of the middle 80% of its filled states, over all its element's atoms, and its marks are the means around their 10% and 90% points. Its count includes its share of the bonds, so a formally empty shell has one too.", "What a shell has below the lowest energy that is counted, as in the 2s bands of N, O and F, is left out, so its count can be short.", "In our tests against measurement (in arXiv:1505.05245 and arXiv:2007.11150), r²SCAN put the d states of Zn and Cd 1.6 to 3.2 eV too high.", "Energies are from the valence-band top, and states are counted down to −12 eV, or −17 for Cd 4d. A shell may have gaps between its marks, so its centre is a mean and needn't be a level. Weight in a distant band can pull a mark far out, and the centre too.", "The shares of the highest filled and the lowest empty state are means over any states that are degenerate with them. Those within 0.3 eV can differ, since a flatter band nearby can outweigh that state.", "The empty d shell of Ca is projected on for the shares, and not for the counts.", "The d shell of Ca is wide enough to take in part of the neighbours' states, so its weight in the filled states can be too high.", "The remaining notes are on the crystal's structure and ground state.", "The gap of an oxide of Zn, Cd, In or tetravalent Sn in r²SCAN is often half the real one."], "caution": "Some of these results are doubtful; see the notes after them.", "structure": {"cell": {"a": 10.53, "b": 4.754, "c": 10.612, "beta": 90.05}, "sites": [["Ca", "4i", 0.0507, 0, 0.3499], ["Ca", "4i", 0.1503, 0, 0.0497], ["Cd", "4i", 0.2476, 0, 0.7487], ["Cd", "4i", 0.3492, 0, 0.4496], ["Cd", "4i", 0.4513, 0, 0.1507], ["O", "4i", 0.0491, 0, 0.8502], ["O", "4i", 0.1503, 0, 0.5501], ["O", "4i", 0.2522, 0, 0.2497], ["O", "4i", 0.3499, 0, 0.949], ["O", "4i", 0.4489, 0, 0.6492]], "relaxed_in": "r²SCAN", "starting_structure": "a calculated one from the Open Quantum Materials Database"}, "values": {"filled_shells": {"Cd 4d": {"electrons_per_atom": 10.0, "centre_eV": -6.72, "lower_mark_eV": -7.1, "upper_mark_eV": -5.5}, "O 2p": {"electrons_per_atom": 5.3, "centre_eV": -1.81, "lower_mark_eV": -4.3, "upper_mark_eV": -0.5}}, "shares_within_0.3_eV_of_the_valence_band_top_percent": {"O 2p": 86, "Cd 4d": 11, "Ca 3d": 1, "the rest": 2}, "shares_within_0.3_eV_of_the_conduction_band_bottom_percent": {"O 2p": 15, "Ca 3d": 1, "the rest": 84}, "shares_of_the_highest_filled_state_percent": {"O 2p": 87, "Cd 4d": 11, "Ca 3d": 1, "the rest": 1}, "shares_of_the_lowest_empty_state_percent": {"O 2p": 10, "Ca 3d": 1, "the rest": 89}}, "ground_state": {"method": "r²SCAN", "program": "our DFT code", "energy_above_hull_meV_per_atom": 0, "magnetic_order": "none"}, "notes_on_the_results": {"notes": ["The rest of the states lies in shells that aren't named, such as most elements' outer s, or in no orbital, as between the atoms. At the conduction-band bottom it is so large that the named shells are a poor description. Most metals' empty p shells aren't projected on, so their neighbours' counts and shares take in part of that weight."]}, "run_times": {"this_property": ["Our DFT code, r²SCAN single point with density of states, 2 runs (20 atoms, 108 k-points, 1,014-point k-mesh for the density of states): 66 s to 1.9 min each on 16 vCPUs (Intel Xeon).", "Of these, the runs added for the analysis of the shells (methods run: r²SCAN) used 18 vCPU-minutes.", "Of these, the runs added for the analysis of the band edges (methods run: r²SCAN) used 30 vCPU-minutes.", "A calculation may also rest on runs that weren't added for it."]}}